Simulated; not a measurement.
{"formula": "Sc2Se", "space_group": "P-3m1", "property": "altermagnetism and spin splitting", "method": {"name": "r²SCAN", "program": "dft", "known_error": "Its classing of a given order agreed with a second analysis for all 137 antiferromagnets in our tests, so it is as sure as the calculated order and structure."}, "notes": ["The remaining notes are on the crystal's structure and ground state.", "r²SCAN can give a metal moments that are too large, or that the real one lacks, and can choose the wrong order."], "caution": "The crystal's structure or ground state is in some doubt; see the notes after the results.", "structure": {"cell": {"a": 3.615, "c": 6.012}, "sites": [["Sc", "2d", "1/3", "2/3", 0.2882], ["Se", "1a", 0, 0, 0]], "relaxed_in": "r²SCAN", "starting_structure": "a calculated one from the Alexandria database"}, "values": {"is_altermagnet": false, "largest_spin_moment_within_a_sphere_μB": 0.33}, "ground_state": {"method": "r²SCAN", "program": "dft", "energy_above_hull_meV_per_atom": 60, "magnetic_order": "antiferromagnetic"}, "notes_on_the_results": {"notes": ["In the calculated order, spins are parallel out to 3.62 Å, and opposed in all of the Sc–Sc pairs at 4.04 Å and in none at 4.89 Å. The real crystal's pattern can be another.", "It isn't an altermagnet, since a translation takes one spin's atoms to the other's, which makes the two spins' bands the same at every k-point. None of the orders that were searched is one.", "The remaining notes are on the crystal's structure and ground state.", "Another structure of this formula, one built by analogy with a form of Sc₂Te, in space group Pnma, lies 34 meV per atom below the crystal."]}}